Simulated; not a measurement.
{"formula": "CuGaTeS", "space_group": "I2_12_12_1", "property": "infrared spectrum", "method": {"name": "r²SCAN, from the harmonic vibrations at Γ and the Born charges", "program": "dft", "known_error": "In our tests of r²SCAN on 200 measured infrared and Raman lines of 41 crystals, half of the frequencies were within 1.6% and nine in ten within 7%, soft ones worst, but no intensity was compared with a measurement."}, "notes": ["By symmetry, the optical modes are 4A, seen in Raman spectra alone; and 5B1 + 6B2 + 6B3, seen in both Raman and infrared spectra.", "Only a few kinds of bond are examined in naming a mode's motion, so it may also stretch others.", "The lines are at their harmonic, transverse frequencies. Stability away from Γ wasn't calculated. Intensities are areas, averaged over directions and for a mole of the formula as it's written. A relative one has the largest as 100, and is null where symmetry forbids the line. Brackets give the direction of the field that is absorbed. Only the main shares of the kinetic energy are given.", "The values leave out spin–orbit coupling.", "The remaining notes are on the crystal's structure and ground state.", "r²SCAN puts Cu's and Ag's filled d levels too high, so such a compound's gap is typically 0.6 to 1.1 eV too narrow, and can close."], "caution": "Some of these results are doubtful; see the notes after them.", "structure": {"cell": {"a": 5.652, "b": 5.713, "c": 11.261}, "sites": [["Cu", "4c", 0, 0.25, 0.0992], ["Ga", "4c", 0, 0.25, 0.6142], ["Te", "4a", 0.2303, 0, 0.25], ["S", "4b", 0.25, 0.5079, 0]], "relaxed_in": "r²SCAN", "starting_structure": "a calculated one from the Open Quantum Materials Database"}, "values": {"infrared_active_lines": 17, "strongest_line_cm-1": 302, "its_intensity_km_per_mol": 190, "total_intensity_km_per_mol": 850, "highest_polar_longitudinal_frequency_cm-1": 321, "lines": [{"frequency_cm-1": 60, "symmetry": "B2 (∥ b)", "relative_intensity": 0, "raman_active": true, "kinetic_energy": "Cu 55%, Te 24%"}, {"frequency_cm-1": 70, "symmetry": "B3 (∥ a)", "relative_intensity": 0, "raman_active": true, "kinetic_energy": "Cu 61%, Te 17%"}, {"frequency_cm-1": 82, "symmetry": "B1 (∥ c)", "relative_intensity": 1, "raman_active": true, "kinetic_energy": "Te 37%, Cu 35%, Ga 27%"}, {"frequency_cm-1": 86, "symmetry": "B2 (∥ b)", "relative_intensity": 0, "raman_active": true, "kinetic_energy": "Te 49%, Ga 28%, Cu 21%"}, {"frequency_cm-1": 89, "symmetry": "A", "relative_intensity": null, "raman_active": true, "kinetic_energy": "Cu 49%, Te 33%, Ga 16%"}, {"frequency_cm-1": 103, "symmetry": "B3 (∥ a)", "relative_intensity": 0, "raman_active": true, "kinetic_energy": "Ga 64%, Cu 22%"}, {"frequency_cm-1": 142, "symmetry": "B3 (∥ a)", "relative_intensity": 2, "raman_active": true, "kinetic_energy": "Cu 80%"}, {"frequency_cm-1": 152, "symmetry": "B2 (∥ b)", "relative_intensity": 0, "raman_active": true, "kinetic_energy": "Cu 48%, Ga 41%", "motion": "stretches Cu–S"}, {"frequency_cm-1": 154, "symmetry": "A", "relative_intensity": null, "raman_active": true, "kinetic_energy": "Cu 48%, Te 46%"}, {"frequency_cm-1": 163, "symmetry": "B2 (∥ b)", "relative_intensity": 4, "raman_active": true, "kinetic_energy": "Cu 53%, Te 47%"}, {"frequency_cm-1": 163, "symmetry": "B1 (∥ c)", "relative_intensity": 9, "raman_active": true, "kinetic_energy": "Te 60%, Cu 39%"}, {"frequency_cm-1": 190, "symmetry": "B1 (∥ c)", "relative_intensity": 28, "raman_active": true, "kinetic_energy": "Te 56%, Ga 37%"}, {"frequency_cm-1": 203, "symmetry": "A", "relative_intensity": null, "raman_active": true, "kinetic_energy": "Ga 65%, Te 19%"}, {"frequency_cm-1": 220, "symmetry": "B2 (∥ b)", "relative_intensity": 37, "raman_active": true, "kinetic_energy": "Ga 65%, Te 34%"}, {"frequency_cm-1": 228, "symmetry": "B3 (∥ a)", "relative_intensity": 29, "raman_active": true, "kinetic_energy": "Ga 76%, Te 24%"}, {"frequency_cm-1": 244, "symmetry": "B3 (∥ a)", "relative_intensity": 53, "raman_active": true, "kinetic_energy": "S 81%", "motion": "stretches Cu–S"}, {"frequency_cm-1": 259, "symmetry": "B1 (∥ c)", "relative_intensity": 17, "raman_active": true, "kinetic_energy": "S 92%", "motion": "stretches Cu–S"}, {"frequency_cm-1": 286, "symmetry": "B2 (∥ b)", "relative_intensity": 81, "raman_active": true, "kinetic_energy": "S 70%, Ga 28%", "motion": "stretches Ga–S"}, {"frequency_cm-1": 289, "symmetry": "A", "relative_intensity": null, "raman_active": true, "kinetic_energy": "S 85%", "motion": "stretches Ga–S and Cu–S"}, {"frequency_cm-1": 296, "symmetry": "B3 (∥ a)", "relative_intensity": 86, "raman_active": true, "kinetic_energy": "S 83%, Ga 17%", "motion": "stretches Ga–S"}, {"frequency_cm-1": 302, "symmetry": "B1 (∥ c)", "relative_intensity": 100, "raman_active": true, "kinetic_energy": "S 87%", "motion": "stretches Ga–S"}]}, "ground_state": {"method": "r²SCAN", "program": "dft", "energy_above_hull_meV_per_atom": 66, "magnetic_order": "none"}, "notes_on_the_results": {"notes": ["The second strongest line, at 296 cm⁻¹, is 86% as strong as the strongest, so a small error could make them change places.", "The Born charges, as means over directions and each element's atoms, are 0.79 for Cu, 2.71 for Ga, −1.36 for Te and −2.13 for S. A line's dipole needn't follow from the mean Born charges, since their principal values run from −2.22 to −0.85 for Te and from −3.08 to −1.40 for S."]}, "run_times": {"this_property": ["r²SCAN DFPT Γ-point phonons, permittivity and Born charges with their ground state (8 atoms, 200 k-points, further k-points of its own for the field's response): 83 s on 16 vCPUs (AMD EPYC)."]}}